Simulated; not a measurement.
{"formula": "PdTeIBr", "space_group": "P-1", "property": "band gap", "method": {"name": "HSE06, without phonons or spin–orbit coupling, but for the values that name the coupling", "program": "dft", "known_error": "In our tests on nine compounds of Pd, Pt or Ir without moments, none an oxide, fluoride or chloride, HSE06 missed the measured gap by 0.3 eV on average, either way."}, "notes": ["The change that spin–orbit coupling makes to the gap is from HSE06 made self-consistent with it.", "Coordinates of k are in the reciprocal axes of the conventional cell."], "structure": {"cell": {"a": 4.112, "b": 6.991, "c": 8.647, "alpha": 69.56, "beta": 84.43, "gamma": 86.17}, "sites": [["Pd", "2i", 0.2455, 0.2534, 0.488], ["Te", "2i", 0.3084, 0.989, 0.3373], ["I", "2i", 0.1848, 0.4699, 0.7005], ["Br", "2i", 0.3012, 0.8062, 0.9242]], "relaxed_in": "r²SCAN+rVV10", "starting_structure": "a calculated one, made by putting other elements into a structure from the Materials Project or the Crystallography Open Database and relaxing it with the learned potential PET-OMat"}, "values": {"band_gap_eV": 0.85, "gap_type": "indirect", "valence_top_at": "Γ", "conduction_bottom_at": "zone-boundary point k = (0.5, 0, 0)", "least_direct_gap_eV": 1.26, "least_direct_gap_at": "zone-boundary point k = (0.5, 0, 0)", "band_gap_with_spin_orbit_eV": 0.76, "least_direct_gap_with_spin_orbit_eV": 1.24}, "ground_state": {"method": "r²SCAN+rVV10", "program": "dft", "energy_above_hull_meV_per_atom": 7, "band_gap_eV": 0.48, "band_gap_with_spin_orbit_eV": 0.42, "magnetic_order": "none"}, "run_times": {"this_property": ["HSE06 single point with band energies, 2 runs (8 atoms): 11 s (24 k-points, bands at 1 k-point) and 28 s (72 k-points, bands at 10 k-points) on 16 vCPUs (AMD EPYC).", "HSE06 single point (8 atoms, 72 k-points): 21 s on 16 vCPUs (AMD EPYC).", "HSE06+SOC single point with band energies (8 atoms, 24 k-points, bands at 1 k-point): 73 s on 16 vCPUs (AMD EPYC).", "Together these used 35 vCPU-minutes."]}}